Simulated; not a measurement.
{"formula": "Ti2InC", "space_group": "P6_3/mmc", "property": "relaxed structure and ground state", "method": {"name": "r²SCAN+D3", "program": "dft", "in_general": "The crystal is relaxed with density functional theory in a plane-wave PAW code, using r²SCAN+D3, with spin. That is r²SCAN, a meta-GGA functional, with the D3(BJ) correction for dispersion forces. DFT starts from a learned potential's guess (PET-MAD or PET-OMat) where that lies near the starting structure, and from the starting structure too where the guess goes far. A few collinear magnetic orders are tried wherever a moment survives, and the relaxation keeps the starting symmetry unless such an order lowers it. All this is at 0 K, for perfectly ordered crystals, without zero-point energy, spin–orbit coupling or a Hubbard U. D3 adds an attraction between pairs of atoms, whose strength goes by their elements and their numbers of neighbours. It is used with Becke–Johnson damping and without its three-body term. D4 has one, but its pair terms differ too, since they depend on charges and have other fitted numbers. In the binding between layers, chains or molecules, that difference outweighed the triples in about half of 38 crystals that we compared. For some elements the pairs' strength can change abruptly with the number of neighbours, which put steps of up to 75 meV per atom in the energies of their measured crystals as we scaled the cells. Such steps turned up with Cr, Mn, Fe, Co, Ni, Ge, Mo, Tc, Ru, Pd, In, Sn, W, Re, Tl and Pb, though seldom with some of them."}, "notes": ["The dispersion term of r²SCAN+D3 can change abruptly with an atom's number of neighbours. As we scaled measured crystals' cells, this put steps of up to 5 meV per atom in the energies of some with In. We didn't check this crystal or its elements' references for such a step. One could make its cell and energy wrong."], "structure": {"cell": {"a": 3.115, "c": 14.05}, "sites": [["Ti", "4f", "1/3", "2/3", 0.579], ["In", "2c", "1/3", "2/3", 0.25], ["C", "2a", 0, 0, 0]], "relaxed_in": "r²SCAN+D3", "starting_structure": "a calculated one from the Materials Project", "before_relaxation": {"space_group": "P6_3/mmc", "cell": {"a": 3.136, "c": 14.131}, "sites": [["Ti", "4f", "1/3", "2/3", 0.5788], ["In", "2c", "1/3", "2/3", 0.25], ["C", "2a", 0, 0, 0]]}}, "values": {"volume_Å3_per_atom": 14.76, "density_g_per_cm3": 6.26, "formation_energy_eV_per_atom": -0.806, "band_gap_eV": 0.0, "magnetic_order": "none"}, "notes_on_the_results": {"notes": ["Relaxed Ti₂InC: space group P6_3/mmc, 8 atoms in the primitive cell, 14.76 Å³ per atom, 6.26 g/cm³", "Neighbours: Ti has 3 C at 2.11 Å, 9 Ti (3 at 2.86 and 6 at 3.12 Å) and 3 In at 3.00 Å. In has 6 Ti at 3.00 Å and 6 In at 3.12 Å [anticuboctahedron]. C has 6 Ti at 2.11 Å [CTi₆ octahedron, angles 85 to 95°].", "Formation energy: −0.806 eV per atom, from ω-Ti (space group P6/mmm; r²SCAN+D3 puts this form 22 meV per atom lower than hcp Ti), fcc In (space group Fm-3m, not its usual form) and graphite (space group P6_3/mmc).", "Magnetism: no moments. No lower state came from starting with parallel spins.", "Band gap (r²SCAN+D3): none, so it is a metal. Its electrons could fill whole bands, but these overlap the next by at least 1.86 eV. The density of states at the Fermi level, averaged over about 0.1 eV, is 0.28 per eV per atom."]}, "run_times": {"this_calculation": ["r²SCAN+D3 single point, 5 runs (8 atoms): from 5 s (363 k-points, light settings) to 12 s (1,024 k-points) on 4 vCPUs, summing to 39 s.", "r²SCAN+D3 relaxation (8 atoms, 432 k-points, 6 steps): 9 s on 4 vCPUs (AMD EPYC).", "r²SCAN+D3 single point with band energies (8 atoms, 507 k-points, bands at 164 k-points): 12 s on 4 vCPUs (AMD EPYC).", "s-dftd3, D3 dispersion energies at several volumes (8 atoms): 1 s on 4 vCPUs (AMD EPYC).", "Together these used 4.1 vCPU-minutes."]}}